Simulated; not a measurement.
{"formula": "Fe2Al3Si", "space_group": "Fd-3m", "property": "core-level shift in X-ray photoemission", "of": {"line": "Al 2p", "reference": "aluminium, in space group 225"}, "method": {"name": "r²SCAN without spin–orbit coupling, with a core electron lifted to the Fermi level on one atom in a supercell of 96 atoms, and the valence electrons relaxed (ΔSCF). Our own script subtracts the reference crystal's result", "program": "VASP 6.6.1", "known_error": "Our only tests on magnets were ten lines of Fe, Co, Ni, NiO, Co₃Sn₂S₂, CuBi₂O₄ and VN (to which r²SCAN gives moments), of which divalent Cu's lay 1.5 eV below the measured one, and the others from 0.7 below to 0.4 above, while in ionic oxides without moments most lines were about 1 eV too high."}, "notes": ["The spins were started in the crystal's antiferromagnetic order. The reference, aluminium, is calculated with no moments allowed, so any shift includes what the moments themselves do.", "A positive shift is a higher binding energy than the reference's. The initial-state part is from the level's depth in the ground state, and the screening part is positive where the hole is screened less well than in the reference. Satellites, vibrations and surfaces are left out.", "The level's depth is from the crystal's own cell, and the screening part from two runs of the supercell with the same settings, with the hole and without. There the hole's atom is a species of its own, and the others may have softer PAW files.", "The reference was calculated at its measured structure.", "The remaining notes are on the crystal's structure and ground state.", "r²SCAN puts the magnetic metals Cr, Fe and Co too low in energy beside many of their compounds, so one that has been made can seem unstable, most of all where that element is among its competing phases.", "r²SCAN can give a metal moments that are too large, or that the real one lacks, and can choose the wrong order."], "values": {"binding_energy_from_the_fermi_level_eV": 72.71, "binding_energy_shift_eV": 0.01, "initial_state_part_eV": -0.31, "screening_part_eV": 0.31, "counted_from": "the Fermi level", "reference_counted_from": "the Fermi level"}, "structure": {"origin_choice": 2, "cell": {"a": 10.727}, "sites": [["Fe", "32e", 0.2148, 0.2148, 0.2148], ["Al", "48f", 0.4232, 0.125, 0.125], ["Si", "16c", 0, 0, 0]], "relaxed_in": "r²SCAN", "starting_structure": "a calculated one from the Materials Project"}, "ground_state": {"method": "r²SCAN", "program": "our DFT code", "energy_above_hull_meV_per_atom": 8, "magnetic_order": "antiferromagnetic"}, "run_times": {"this_property": ["VASP, r²SCAN ground state with its core levels, 2 runs: 12 s (1 atom, 23×23×23 k-mesh) and 6.5 min (24 atoms, 7×7×7 k-mesh, spin-polarised) on 16 vCPUs (AMD EPYC).", "VASP, r²SCAN ΔSCF core-level binding energy from a ground state and a core-hole run, 2 runs: 77 s (27 atoms, 4×4×4 k-mesh) and 24 min (96 atoms, 3×3×3 k-mesh, spin-polarised) on 16 vCPUs (AMD EPYC).", "Together these used 8.5 vCPU-hours.", "Its runs, timed or not, include those on its reference."]}}